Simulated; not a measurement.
{"formula": "C4H14MnN8O6", "space_group": "P-1", "property": "magnetic ground state among collinear orders", "method": {"name": "r²SCAN+rVV10", "program": "dft", "known_error": "On insulators without a U in our tests, it told rightly whether a magnet has a net moment or is an antiferromagnet in 124 of 135, missed measured ordered moments by 0.4 μB on average, and gave an order to 9 of 22 that really have none. Its competing phases and elements may have used any of our builds. Put on one zero, their energies agreed within 0.13 meV per atom in nine of ten, but about one magnetic run in fifty ended in another state."}, "notes": ["The moments are spins alone, and a site's is that within a sphere whose radius is about 0.4 of its atom's shortest bond.", "Without a U, the gap in r²SCAN+rVV10 of a compound with moments on an open d shell can be several times too narrow."], "caution": "Some of these results are doubtful; see the notes after them.", "values": {"magnetic_order": "ferromagnetic", "kind_of_order_is_decided_in_this_method": false, "net_moment_μB_per_formula_unit": 5.0, "magnetisation_T": 0.19, "site_moments_μB": {"Mn": 4.17}, "list_of_orders": [{"order": "spins opposed in all of the Mn–Mn pairs at 6.21 Å, all at 7.19 Å and all at 7.88 Å", "energy_meV_per_magnetic_atom": -0.8}, {"order": "spins opposed in none of the Mn–Mn pairs at 6.21 Å, none at 7.19 Å and all at 7.88 Å", "energy_meV_per_magnetic_atom": -0.8}, {"order": "spins opposed in all of the Mn–Mn pairs at 6.21 Å, none at 7.19 Å and all at 7.88 Å", "energy_meV_per_magnetic_atom": -0.8}, {"order": "spins opposed in none of the Mn–Mn pairs at 6.21 Å, all at 7.19 Å and all at 7.88 Å", "energy_meV_per_magnetic_atom": -0.8}, {"order": "parallel spins", "energy_meV_per_magnetic_atom": 0}]}, "structure": {"cell": {"a": 6.214, "b": 7.186, "c": 7.881, "alpha": 71.02, "beta": 74.94, "gamma": 69.89}, "sites": [["Mn", "1a", 0, 0, 0], ["C", "2i", 0.1387, 0.7059, 0.3706], ["C", "2i", 0.208, 0.1317, 0.555], ["O", "2i", 0.1432, 0.1863, 0.069], ["O", "2i", 0.3572, 0.7915, 0.9362], ["O", "2i", 0.3315, 0.4672, 0.8327], ["N", "2i", 0.0473, 0.1672, 0.7042], ["N", "2i", 0.0989, 0.6667, 0.5517], ["N", "2i", 0.1232, 0.2295, 0.3997], ["N", "2i", 0.4294, 0.0067, 0.5737], ["H", "2i", 0.1466, 0.1966, 0.1912], ["H", "2i", 0.1893, 0.304, 0.9783], ["H", "2i", 0.3049, 0.6398, 0.2959], ["H", "2i", 0.2541, 0.5312, 0.7219], ["H", "2i", 0.3211, 0.5833, 0.8764], ["H", "2i", 0.4703, 0.7364, 0.0187], ["H", "2i", 0.4307, 0.8609, 0.8162]], "relaxed_in": "r²SCAN+rVV10", "starting_structure": "a measured one from the Crystallography Open Database"}, "ground_state": {"method": "r²SCAN+rVV10", "program": "dft", "energy_above_hull_meV_per_atom": 185}, "notes_on_the_results": {"notes": ["By their coarse meshes of k-points, the list's energies can be several meV off.", "The lowest orders that were compared lie within 1 meV per magnetic atom of each other, so in this method the crystal would order only below about 10 K, if at all, unless other pairs of spins couple more strongly.", "The magnetic order is undecided, since the lowest states are too close to rank with confidence. One of them has opposed spins and no net moment, and the values are for another.", "No state is clearly lower than this one, of those found from eight collinear starts. The list's distances and energies, per Mn, are from rougher runs with fewer k-points, on the structure relaxed from parallel spins. With the two compared states relaxed and with the full k-points, the lowest of them lies 0.8 meV per Mn below this state, which is too little to count. The gap depends on the order: in r²SCAN+rVV10 and on the same k-points, another state, with opposed spins and no net moment, has a gap that is 0.08 eV wider. The list leaves out further states, from −0.4 up.", "Other spin states of Mn were relaxed from the one that is given, of a net 5 μB per Mn, with any net moment held. They kept its symmetry, so another distortion could lower them. The state of 3 μB lies 121 meV per Mn lower. So the state of 5 μB, to which every other result here belongs, isn't the lowest. Holding a net 1 μB per Mn in place of 5 costs 1.9 eV with no atom moved, so that wasn't relaxed."]}}